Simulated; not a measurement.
{"formula": "RbNpS2", "space_group": "P6_3/mmc", "property": "Bader charges", "method": {"name": "r²SCAN+rVV10, with Bader's analysis of the density", "program": "our DFT code", "known_error": "In our tests on over 100 crystals, our DFT code's and VASP's mean charges of an element differed by 0.01 e in the median, and by about 0.3 e at most, in perchlorates, where our DFT code's match a calculation with all the electrons."}, "notes": ["A Bader charge is not an oxidation state: in a salt it's usually smaller, and in an alloy it also counts how the atoms share the space.", "Our own script averages the atoms' charges, and gives any maximum of the density on a bond between two like atoms of a non-metal or metalloid to those atoms.", "The values leave out spin–orbit coupling.", "The remaining notes are on the crystal's structure and ground state.", "A partly filled 5f shell has several states in r²SCAN, and a calculation can end in one that is up to 0.1 eV per atom above the lowest, with another gap and another ranking of the magnetic orders.", "The ground state's moments on neptunium are the spins alone, without the orbital moments that spin–orbit coupling brings. The real moments on neptunium, and their order, may be quite different, or they may vanish.", "r²SCAN puts the filled 5f levels of neptunium too high and the empty ones too low, so the real gap may be much wider than r²SCAN's.", "The ground state's two gaps alone don't show whether spin–orbit coupling has inverted the bands.", "With spin–orbit coupling a gap in r²SCAN+rVV10 is usually too narrow, unless the bands are inverted, so it needn't be nearer the real one than the gap without.", "r²SCAN+rVV10 can choose the wrong magnetic order, or give one to a crystal that really has none."], "caution": "The crystal's structure or ground state is in some doubt; see the notes after the results.", "structure": {"cell": {"a": 4.159, "c": 15.287}, "sites": [["Rb", "2c", "1/3", "2/3", 0.25], ["Np", "2a", 0, 0, 0], ["S", "4f", "1/3", "2/3", 0.5991]], "relaxed_in": "r²SCAN+rVV10", "starting_structure": "a calculated one from the Alexandria database"}, "values": {"mean_charges_e": {"Rb": 0.8, "Np": 1.88, "S": -1.34}, "mean_basin_volumes_Å3": {"Rb": 27.9, "Np": 21.4, "S": 32.5}}, "ground_state": {"method": "r²SCAN+rVV10", "program": "our DFT code", "energy_above_hull_meV_per_atom": 0, "magnetic_order": "ferromagnetic", "kind_of_order_is_decided_in_this_method": false}, "notes_on_the_results": {"notes": ["The remaining notes are on the crystal's structure and ground state.", "The magnetic order is undecided, since the lowest states are too close to rank with confidence."]}, "run_times": {"this_property": ["Our DFT code, r²SCAN+rVV10 single point with Bader charges (8 atoms, 168 k-points, spin-polarised): 4.4 min on 4 vCPUs (Intel Xeon)."]}}